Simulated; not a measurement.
{"formula": "ZrPd9Te2", "space_group": "P4/mmm", "property": "band gap", "method": {"name": "HSE06, without phonons or spin–orbit coupling", "program": "dft", "known_error": "In our tests HSE06 closed several narrow gaps, of up to 0.3 eV, and an optical one of 0.75 eV. A zero can also be false where the real crystal has a lower symmetry."}, "notes": ["The calculation keeps the crystal's symmetry, so it could miss a gap that needs orbitals or charges to order, or atoms to pair."], "values": {"band_gap_eV": 0.0, "band_gap_with_spin_orbit_eV": null}, "structure": {"cell": {"a": 4.007, "c": 12.439}, "sites": [["Zr", "1a", 0, 0, 0], ["Pd", "1c", 0.5, 0.5, 0], ["Pd", "2e", 0, 0.5, 0.5], ["Pd", "2h", 0.5, 0.5, 0.3219], ["Pd", "4i", 0, 0.5, 0.1564], ["Te", "2g", 0, 0, 0.3405]], "relaxed_in": "r²SCAN", "starting_structure": "a calculated one from the Alexandria database"}, "ground_state": {"method": "r²SCAN", "program": "dft", "energy_above_hull_meV_per_atom": 79, "band_gap_eV": 0.0, "band_gap_with_spin_orbit_eV": 0.0, "magnetic_order": "none"}, "notes_on_the_results": {"notes": ["HSE06 with spin–orbit coupling wasn't run, since so plain a metal would have no gap with it either."]}, "run_times": {"this_property": ["HSE06 single point with band energies (12 atoms, 147 k-points, bands at 13 k-points): 80 s on 16 vCPUs (AMD EPYC).", "HSE06 single point (12 atoms, 147 k-points): 53 s on 16 vCPUs (Intel Xeon).", "Together these used 35 vCPU-minutes."]}}